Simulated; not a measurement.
{"formula": "Rb2KScF6", "space_group": "Fm-3m", "property": "relaxed structure and formation energy", "method": {"name": "r²SCAN", "program": "dft", "known_error": "On oxides and halides in our tests, it missed measured formation enthalpies by 0.07 eV per atom and volumes by 1% on average. Its competing phases and elements may have used any of our builds. Put on one zero, their energies agreed within 0.13 meV per atom in nine of ten, but about one magnetic run in fifty ended in another state."}, "notes": ["A learned potential took the relaxation's first steps, and DFT finished it. No distortion of lower symmetry was looked for, except any that an order of spins or orbitals brings, so the crystal may be unstable against one.", "The hull is built from a list of measured and predicted phases of these elements, in the same method. Most of those were relaxed by a learned potential and then loosely by DFT, which in a few left the potential's cell as it was.", "In our tests the cohesive energies of 22 transition metals missed by 0.4 eV per atom on average, and a compound carries its elements' errors in proportion.", "The formation energy is relative to bcc Rb, bcc K, hcp Sc (ferromagnetic in r²SCAN, unlike the real metal; the moments lower that metal by about 40 meV per Sc atom) and F₂ molecules.", "A real form can lie above another if it is made at high pressure or temperature. DFT can also misrank two forms, as r²SCAN puts rutile above anatase, and hcp Co above bcc.", "The gap of a halide in r²SCAN is typically 25 to 35% too narrow, by our tests."], "caution": "Some of these results are doubtful; see the notes after them.", "values": {"formation_energy_eV_per_atom": -3.557, "energy_above_hull_meV_per_atom": 10, "cohesive_energy_eV_per_atom": 4.72, "band_gap_eV": 7.43, "gap_is_direct": true, "least_direct_gap_eV": 7.43, "density_g_per_cm3": 3.34, "volume_Å3_per_atom": 18.35, "magnetic_order": "none", "dimensions_of_bonding": 3, "is_polar": false, "nearest_neighbours_Å": {"Sc–F": 2.01, "K–F": 2.5, "Rb–F": 3.2}, "neighbours": {"Rb": "12 F at 3.20 Å [RbF₁₂ cuboctahedron]", "K": "6 F at 2.50 Å [KF₆ octahedron]", "Sc": "6 F at 2.01 Å [ScF₆ octahedron]", "F": "1 Sc at 2.01 Å, 1 K at 2.50 Å and 4 Rb at 3.20 Å"}, "shortest_distances_of_other_pairs_Å": {"Rb–K": 3.91, "Rb–Sc": 3.91}, "lowest_mixture_of_other_formulas": [{"formula": "Rb3ScF6", "space_group": "P2_1/c", "share_of_atoms": 0.667, "formation_energy_eV_per_atom": -3.546, "structure_is_by_analogy": true}, {"formula": "K3ScF6", "space_group": "P2_1/c", "share_of_atoms": 0.333, "formation_energy_eV_per_atom": -3.566, "structure_is_by_analogy": true}], "energy_above_that_mixture_meV_per_atom": -5}, "measured": ["Measured at 300 K: a = 9.019 Å (European Journal of Solid State and Inorganic Chemistry 33, 893, 1996; COD 4030836). The relaxed volume is 0.1% larger. In the measured cell, the relaxed fractional coordinates put every atom within 0.03 Å of its measured place.", "The measured highest Raman-active phonon that isn't an LO mode is 505 cm⁻¹, at 300 K, by Raman scattering, on a single crystal (Krylova et al., 2004).", "Measured: volume 18.34 Å³/atom (300 K, diffraction)."], "structure": {"cell": {"a": 9.021}, "sites": [["Rb", "8c", 0.25, 0.25, 0.25], ["K", "4a", 0, 0, 0], ["Sc", "4b", 0.5, 0.5, 0.5], ["F", "24e", 0.2771, 0, 0]], "relaxed_in": "r²SCAN", "before_relaxation": {"source": "a measured one from the Crystallography Open Database", "space_group": "Fm-3m", "cell": {"a": 9.019}, "sites": [["Rb", "8c", 0.25, 0.25, 0.25], ["K", "4a", 0, 0, 0], ["Sc", "4b", 0.5, 0.5, 0.5], ["F", "24e", 0.28, 0, 0]]}}, "notes_on_the_results": {"notes": ["The crystal lies 10 meV per atom above another structure of this formula, a measured one (COD 4030834) in space group P2_1/c. That structure has a formation energy of −3.568 eV per atom and 18.2 Å³ per atom, and is listed with 20 atoms in its primitive cell. On its own mesh of k-points, that structure's gap is 7.6 eV in r²SCAN.", "The relaxed crystal is itself among the listed phases, one from the Materials Project, and the Materials Project or the COD lists a sample in its space group.", "No moments survive from a start with parallel spins.", "The band gap is direct, at Γ."]}, "run_times": {"relaxation_and_ground_state": ["r²SCAN single point, 2 runs (10 atoms): 7 s (4×4×4 k-mesh, spin-polarised) and 7 s (6×6×6 k-mesh) on 4 vCPUs (Intel Xeon 6975P-C).", "r²SCAN relaxation (10 atoms, 4×4×4 k-mesh, 3 steps): 9 s on 4 vCPUs (Intel Xeon Platinum 8488C).", "r²SCAN single point with band energies, 2 runs (10 atoms, 4×4×4 k-mesh): 6 s (bands at 32 k-points) and 6 s (bands at 2 k-points) on 4 vCPUs.", "Together these used 2.3 vCPU-minutes."]}}